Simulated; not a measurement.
{"formula": "LaAgTeSe", "space_group": "P2_1/c", "property": "refractive index and optical absorption", "method": {"name": "r²SCAN+rVV10 by independent particles, moved to HSE06's gap, without excitons, local fields, phonons or spin–orbit coupling", "program": "dft", "known_error": "In our tests on 54 crystals with direct gaps over 1.2 eV, it missed the refractive index measured below the gap by 3% on average, while Abbe numbers were about a quarter too high, and absorption near the edge was often only half the measured."}, "notes": ["If p, d or f levels of Te form a band edge, spin–orbit coupling mixes them, which can shrink the spread between polarisations. r²SCAN+rVV10 misplaces the f levels of La, so the transitions from or to them are unreliable.", "The onsets share the error of HSE06's gap. In our tests on 80 compounds of Cu or Ag, HSE06 missed the measured gap by 0.35 eV on average, and was usually too narrow.", "The remaining notes are on the crystal's structure and ground state.", "r²SCAN+rVV10 puts Cu's and Ag's filled d levels too high, so such a compound's gap is typically 0.6 to 1.1 eV too narrow, and can close.", "With spin–orbit coupling a gap in r²SCAN+rVV10 is usually too narrow, so it needn't be nearer the real one than the gap without."], "caution": "Some of these results are doubtful; see the notes after them.", "values": {"refractive_index_at_long_wavelengths": 3.17, "electronic_permittivity": 10.0, "refractive_index_at_589_nm": 3.73, "refractive_index_at_589_nm_by_polarisation": {"perpendicular to the bc plane": 3.62, "along b": 3.69, "along c": 3.86}, "birefringence_at_long_wavelengths": 0.198, "birefringence_at_589_nm": 0.238, "abbe_number": null, "onset_of_direct_absorption_at_1_per_μm_eV": 1.29, "onset_above_band_gap_eV": 0.08, "onset_of_direct_absorption_at_10_per_μm_eV": 2.3, "direct_absorption_at_589_nm_per_μm": 3.9, "efficiency_of_an_ideal_solar_cell_0.5_μm_thick_by_direct_absorption_percent": 29.5}, "structure": {"cell": {"a": 6.791, "b": 7.99, "c": 7.862, "beta": 95.3}, "sites": [["Ag", "4e", 0.0506, 0.1728, 0.0324], ["La", "4e", 0.3396, 0.5331, 0.2164], ["Te", "4e", 0.1354, 0.5909, 0.7872], ["Se", "4e", 0.4269, 0.2273, 0.9965]], "relaxed_in": "r²SCAN+rVV10", "starting_structure": "a guess, made by putting other elements into another crystal's structure, and relaxing or resizing it with learned potentials"}, "ground_state": {"method": "r²SCAN+rVV10", "program": "dft", "energy_above_hull_meV_per_atom": 0, "magnetic_order": "none"}, "notes_on_the_results": {"notes": ["Every transition is moved up by 0.30 eV, which makes the least direct gap 1.21 eV, as in HSE06. That is also its band gap.", "The transition across r²SCAN+rVV10's least direct gap, at Γ, is allowed: its Kane energy 2|p|²/m is 1.11 eV, as a mean over polarisations.", "Some polarisation reaches 1 per μm at 1.22 eV, and at 1.94 eV all of them do, a spread of 0.72 eV. The first polarisation lies at 33° from c and the last at 39° from a, 78° apart.", "Up to 8 eV, the mean ε₂, smoothed, has a peak of 13 at 3.3 eV.", "Light of 589 nm lies above the direct gap, so the index there is the real part of a complex one, which we haven't tested and which can change fast with the wavelength. The mean index rises by 0.4842 from 656 to 486 nm, for an Abbe number of 5.6, which doesn't count, since the crystal absorbs at or near those wavelengths.", "Sunlight (AM1.5G) offers 39.6 mA/cm² above the band gap of 1.21 eV, of which a film 500 nm thick on a mirror, with no reflection at its front, absorbs 35.2. With only the radiative loss of a perfect absorber with that gap, a film's efficiency would be 29.5%.", "Spin–orbit coupling, which is left out, narrows the least direct gap by 0.21 eV, and may move the onsets by as much. The absorption at 589 nm could then be much stronger."]}, "run_times": {"this_property": ["HSE06 single point with band energies (16 atoms, 36 k-points, bands at 2 k-points): 47 s on 32 vCPUs (AMD EPYC).", "HSE06 single point (16 atoms, 36 k-points): 3.0 min on 32 vCPUs (AMD EPYC).", "r²SCAN+rVV10 single point with independent-particle optics, 2 runs (16 atoms, 90 k-points): 27 s (1 k-point for the optics, 73 empty bands) and 17 min (125 empty bands) on 16 vCPUs (AMD EPYC).", "Together these used 6.6 vCPU-hours."]}}